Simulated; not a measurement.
{"series": "Re through openings in monolayer 1H-WSe₂", "what_changes": "the opening", "about": "These values are gathered from the members' own records, and the series may have further members that aren't given here. A pair of members is compared in the methods that have both. The methods disagree on it if two put it in opposite orders, each by more than any stated margin, and it's otherwise too close to tell if one is within that margin. Signs are counted likewise. A percentage is null where the mean size is within the margin. Agreement between methods doesn't show that they're right.", "quantities": [{"quantity": "the barrier for one neutral atom to pass through, from where it lands on the upper face (0 where it falls into the opening; a low one can hide a deep trap, as it leaves out the energy to get away), in eV"}, {"quantity": "the atom's binding energy in the deepest minimum that was found at the opening with the sheet's atoms in their places, from the free atom (positive where it binds), in eV", "methods_and_checks": ["Plane-wave PAW DFT in our DFT code, on a neutral, free-standing sheet. r²SCAN+rVV10 (in TaS₂ and NbS₂, rev-vdW-DF2) relaxed the minima and paths, which the learned potential PET-MAD-S 1.6 proposed, and the other functionals are single points at its structures. The barriers are unchecked, as we found no measured one for a metal's passage through a known opening. Against related measurements, mostly on supported sheets or bulk crystals, r²SCAN+rVV10 missed two of our marks. Taking a top under the free atom's energy plus 0.3 eV as passable, it gave 4 of 5 reported outcomes (3 of them inferred with DFT's help), but not the only one that was blocked, Au at bilayer silica. For K on graphene it gave a binding 46% (0.46 eV) stronger, and a height just over 7% lower, than those on graphite, against marks of 25% and 7%. It met our marks on 6 bond lengths in graphene's holes (1.2% off on average; 4 are EXAFS fits of N-doped carbon powders) and on adatoms' sites and magnetism (5 of 6 right, but not Co's site). The search can miss a lower path or minimum. A second one, with other random starts and twice the effort, moved 5 of 58 random cases' barriers by over 0.1 eV: one down by 0.4 eV (53%), and four up by 8 to 14%. Another learned potential led DFT to a barrier over 0.1 eV lower in 2 of 27 (by 4 to 5%), and to such a deeper minimum in 1 of 28 (by 7% of its binding). Cells about twice as large moved 10 barriers by 0.05 eV on average (1.5% of their mean, but 45% of the smallest), and their binding energies by up to 7%, though the cases that depend most on the k-mesh weren't among them. In 4 cases VASP, on the same structures, differed by up to 0.02 eV in the barrier (at most 8%) and up to 0.13 eV in the binding energy (29% of that one)."], "members": [{"member": "O in place of one Se of the upper face", "note": "In r²SCAN+rVV10 a minimum with an atom of the sheet out of its place lies 0.38 eV deeper.", "r²SCAN+rVV10": 2.64, "HSE06+rVV10": 2.38, "rev-vdW-DF2": 2.91, "RPBE": 1.73}, {"member": "no defect", "note": "In r²SCAN+rVV10 a minimum with an atom of the sheet out of its place lies 1.17 eV deeper.", "r²SCAN+rVV10": 1.98, "HSE06+rVV10": 2.01, "rev-vdW-DF2": 2.08, "RPBE": 0.76}, {"member": "one Se vacancy in the upper face", "r²SCAN+rVV10": 4.93, "HSE06+rVV10": 4.83, "rev-vdW-DF2": 4.81, "RPBE": 3.78}, {"member": "one W vacancy", "r²SCAN+rVV10": 11.95, "HSE06+rVV10": 12.36, "rev-vdW-DF2": 11.75, "RPBE": 10.62}, {"member": "two Se vacancies, one in each face and as close as they can be", "r²SCAN+rVV10": 4.57, "HSE06+rVV10": 4.38, "rev-vdW-DF2": 4.68, "RPBE": 3.5}, {"member": "two neighbouring Se vacancies in the upper face", "r²SCAN+rVV10": 5.17, "HSE06+rVV10": 5.01, "rev-vdW-DF2": 5.12, "RPBE": 4.08}, {"member": "a vacancy of one W and three of its Se neighbours (cut from the upper face)", "r²SCAN+rVV10": 7.9, "HSE06+rVV10": 7.71, "rev-vdW-DF2": 8.1, "RPBE": 7.26}, {"member": "two neighbouring empty Se columns", "note": "In its deepest minimum the guest has taken the site of one W, which it has pushed 1.8 Å away. That minimum still counts, as that atom keeps at least half of its bonds.", "r²SCAN+rVV10": 5.87, "HSE06+rVV10": 5.71, "rev-vdW-DF2": 5.93, "RPBE": 4.74}, {"member": "a vacancy of one W and all its six Se neighbours", "r²SCAN+rVV10": 7.73, "HSE06+rVV10": 7.3, "rev-vdW-DF2": 7.92, "RPBE": 7.17}], "agreement": {"margin": 0.1, "all methods": {"on_each_member's_sign": {"agree": 9, "disagree": 0}, "on_each_pair's_order": {"agree": 35, "disagree": 0, "too_close_to_tell": 1}}, "HSE06+rVV10 against r²SCAN+rVV10": {"on_each_member's_sign": {"agree": 9, "disagree": 0}, "on_each_pair's_order": {"agree": 36, "disagree": 0}, "mean_difference": -0.117, "mean_absolute_difference_as_percent_of_the_mean_size": 3.7, "mean_absolute_difference_in_changes_between_members_as_percent_of_their_mean_size": 7.1}, "rev-vdW-DF2 against r²SCAN+rVV10": {"on_each_member's_sign": {"agree": 9, "disagree": 0}, "on_each_pair's_order": {"agree": 36, "disagree": 0}, "mean_difference": 0.0622, "mean_absolute_difference_as_percent_of_the_mean_size": 2.5, "mean_absolute_difference_in_changes_between_members_as_percent_of_their_mean_size": 5.4}, "RPBE against r²SCAN+rVV10": {"on_each_member's_sign": {"agree": 9, "disagree": 0}, "on_each_pair's_order": {"agree": 35, "disagree": 0, "too_close_to_tell": 1}, "mean_difference": -1.01, "mean_absolute_difference_as_percent_of_the_mean_size": 17.3, "mean_absolute_difference_in_changes_between_members_as_percent_of_their_mean_size": 8.5}}}]}